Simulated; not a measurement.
{"formula": "Sr3Au2", "space_group": "R-3", "property": "electric field gradients and quadrupole couplings", "method": {"name": "r²SCAN", "program": "dft", "known_error": "These runs use's own PAW data, which differ from the ground state's."}, "notes": ["The gradients are for atoms at rest. Vzz is the tensor's principal value of largest size. A coupling is the size of eQVzz/h, for the isotope's tabulated quadrupole moment Q (Stone, IAEA, INDC(NDS)-0833, 2021). A site's number counts its element's sites in the structure's order.", "Spin–orbit coupling is left out, which can move the gradients at and beside Au. In our tests it moved some heavy elements' by next to nothing, and Bi's in Bi₂Se₃ by over half."], "caution": "Some of these results are doubtful; see the notes after them.", "structure": {"cell": {"a": 9.653, "c": 18.552}, "sites": [["Sr", "3a", 0, 0, 0], ["Sr", "6c", 0, 0, 0.2006], ["Sr", "18f", 0.0115, 0.2624, 0.5931], ["Au", "18f", 0.0239, 0.6115, 0.5673]], "relaxed_in": "r²SCAN", "starting_structure": "a measured one from the Crystallography Open Database"}, "values": {"sites": {"Sr1": {"Vzz_1e21_V_per_m2": 0.58, "asymmetry": 0.0, "isotope": "87Sr", "quadrupole_coupling_size_MHz": 4.27, "highest_NQR_line_MHz": 0.711}, "Sr2": {"Vzz_1e21_V_per_m2": 2.53, "asymmetry": 0.0, "isotope": "87Sr", "quadrupole_coupling_size_MHz": 18.7, "highest_NQR_line_MHz": 3.11}, "Sr3": {"Vzz_1e21_V_per_m2": -2.56, "asymmetry": 0.63, "isotope": "87Sr", "quadrupole_coupling_size_MHz": 18.9, "highest_NQR_line_MHz": 3.04}, "Au": {"Vzz_1e21_V_per_m2": -8.99, "asymmetry": 0.92, "Vzz_axis": "at 25° to its shortest bond (to Au)", "isotope": "197Au", "quadrupole_coupling_size_MHz": 119, "highest_NQR_line_MHz": 67.2}}}, "ground_state": {"method": "r²SCAN", "program": "dft", "energy_above_hull_meV_per_atom": 0, "magnetic_order": "none"}, "notes_on_the_results": {"notes": ["By Löwdin's projections in the DFT code, Au's d orbitals hold 9.70 electrons, and dxy + dx²−y² − (dxz + dyz)/2 − dz² is −0.01, with z along the axis of Vzz. These counts move charge from anions to cations, so they compare only between sites with like neighbours, and to about 0.03 electron. A positive imbalance makes Vzz more positive, but uneven p orbitals, which aren't counted, often outweigh it.", "The gradient at Au is less sure than the known error says. Those of linear gold(I) were 11 to 38% too small, and those of square-planar gold(III) up to 1.9 mm/s off, most of all where the measured one is near zero.", "At Sr1, Sr2 and Sr3, a coarser mesh of k-points may change the gradient by up to a quarter, or by 0.04 × 10²¹ V/m² where it is small.", "Where the asymmetry is near 1, Vzz's sign and axis say little."]}, "run_times": {"this_property": ["r²SCAN single point with electric field gradients (15 atoms, 448 k-points): 60 s on 16 vCPUs (Intel Xeon).", "r²SCAN single point with electric field gradients on a coarser k-mesh as a check (15 atoms, 175 k-points): 68 s on 4 vCPUs (Intel Xeon).", "r²SCAN single point (15 atoms, 175 k-points): 16 s on 16 vCPUs (AMD EPYC).", "Together these used 25 vCPU-minutes."]}}